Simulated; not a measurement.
{"formula": "K2ThRe2N6", "space_group": "C2/m", "property": "spin–orbit splittings at the band edges", "method": {"name": "r²SCAN with spin–orbit coupling", "program": "dft", "known_error": "In our tests on 11 semiconductors with no atom heavier than tellurium, r²SCAN's split-off energies were typically 5% under the measured ones (in Carrier and Wei, arXiv:cond-mat/0403409), while its gaps are usually too narrow, and its spin splittings have had only one test against measurement (Sakano et al., arXiv:1205.3005)."}, "notes": ["The bands, and so the gap, were made self-consistent with spin–orbit coupling, with no atom moved.", "The crystal has an inversion, which with time reversal keeps every level twofold, so no band's spins are split.", "Coordinates of k are in the reciprocal axes of the conventional cell.", "The remaining notes are on the crystal's structure and ground state.", "The gap in r²SCAN is typically 20 to 30% too narrow, by our tests."], "structure": {"cell": {"a": 10.8, "b": 6.239, "c": 7.373, "beta": 122.57}, "sites": [["K", "4i", 0.2064, 0, 0.6778], ["Th", "2a", 0, 0, 0], ["Re", "4i", 0.4564, 0, 0.2917], ["N", "4i", 0.2631, 0, 0.1524], ["N", "8j", 0.0336, 0.2615, 0.2626]], "relaxed_in": "r²SCAN", "starting_structure": "a calculated one from the Alexandria database"}, "values": {"r²SCAN_gap_without_the_coupling_eV": 1.53, "r²SCAN_gap_with_the_coupling_eV": 1.5, "valence_top_at": "near k = (0.13, 0.01, 0.3)", "conduction_bottom_at": "zone-boundary point k = (0.5, 0.5, 0)", "valence_spin_splitting_meV": 0, "valence_spin_splitting_coefficient_α_eV_Å": 0, "conduction_spin_splitting_meV": 0, "conduction_spin_splitting_coefficient_α_eV_Å": 0}, "ground_state": {"method": "r²SCAN", "program": "dft", "energy_above_hull_meV_per_atom": 44, "magnetic_order": "none"}, "notes_on_the_results": {"notes": ["Without the coupling, neither edge is a threefold level that lies clear of the other bands, so no split-off energy is given."]}, "run_times": {"this_property": ["r²SCAN+SOC single point with band energies (11 atoms, 45 k-points, with a search for the band edges over many further k-points): 17 s on 16 vCPUs (Intel Xeon)."]}}